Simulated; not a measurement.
{"formula": "ZrNb2C2", "space_group": "Immm", "property": "shifts of the vibrations at Γ with pressure", "method": {"name": "harmonic modes at Γ, from force constants by perturbation theory in r²SCAN, in cells with 2% less and more volume, with the shape and atoms relaxed", "program": "The DFT code, with our own scripts for the modes and their slopes", "known_error": "In our only test on a metal, Sb, the slope was nearly twice the measured one, while in 14 insulators without moments, half of 62 measured slopes, all under 10 cm⁻¹ per GPa, were met within 0.4."}, "notes": ["A Grüneisen parameter is −d ln ν/d ln V, and a slope is that times the frequency over the bulk modulus, both at zero pressure and 0 K.", "In our tests, two codes' Grüneisen parameters differed by up to 0.15 for lines above 170 cm⁻¹, and mostly by up to 0.4 for those from 90 to 150, and none under 90 was compared. For a line near 90 cm⁻¹ that pressure softens fast, they were −5.9 and −4.4.", "In our tests on 20 non-magnetic metals in r²SCAN, 1.5 times the k-points along each axis changed the highest line's Grüneisen parameter by 3% or less in 18, and by 10 and 14% in the other two.", "The k-points can move a metal's low modes far: in our tests a denser mesh raised one by half in one metal, and made a large imaginary one real in another."], "caution": "Some of these results are doubtful; see the notes after them.", "structure": {"cell": {"a": 3.249, "b": 4.37, "c": 9.975}, "sites": [["Zr", "2a", 0, 0, 0], ["Nb", "4i", 0, 0, 0.3136], ["C", "4j", 0.5, 0, 0.1678]], "relaxed_in": "r²SCAN", "starting_structure": "a calculated one from the Alexandria database"}, "values": {"highest_mode_slope_cm-1_per_GPa": 2.8, "highest_mode_gruneisen_parameter": 0.92, "least_gruneisen_parameter_of_modes_from_50_cm-1": 0.75, "modes": [{"frequency_cm-1": 166, "symmetry": "B2u", "allowed_in": "infrared", "gruneisen_parameter": 1.0, "slope_cm-1_per_GPa": 0.9, "kinetic_energy_and_motion": "Zr 70%, Nb 26%"}, {"frequency_cm-1": 189, "symmetry": "B3u", "allowed_in": "infrared", "gruneisen_parameter": 1.91, "slope_cm-1_per_GPa": 1.8, "kinetic_energy_and_motion": "Zr 66%, Nb 34%"}, {"frequency_cm-1": 212, "symmetry": "Ag", "allowed_in": "Raman", "gruneisen_parameter": 1.83, "slope_cm-1_per_GPa": 1.9, "kinetic_energy_and_motion": "Nb 98%"}, {"frequency_cm-1": 232, "symmetry": "B2g", "allowed_in": "Raman", "gruneisen_parameter": 0.92, "slope_cm-1_per_GPa": 1.1, "kinetic_energy_and_motion": "Nb 99%"}, {"frequency_cm-1": 245, "symmetry": "B3g", "allowed_in": "Raman", "gruneisen_parameter": 0.75, "slope_cm-1_per_GPa": 0.9, "kinetic_energy_and_motion": "Nb 93%"}, {"frequency_cm-1": 267, "symmetry": "B1u", "allowed_in": "infrared", "gruneisen_parameter": 1.76, "slope_cm-1_per_GPa": 2.4, "kinetic_energy_and_motion": "Zr 68%, Nb 32%"}, {"frequency_cm-1": 568, "symmetry": "B1u", "allowed_in": "infrared", "gruneisen_parameter": 1.12, "slope_cm-1_per_GPa": 3.2, "kinetic_energy_and_motion": "C 92%; stretches Zr–C and Nb–C"}, {"frequency_cm-1": 591, "symmetry": "B3u", "allowed_in": "infrared", "gruneisen_parameter": 1.16, "slope_cm-1_per_GPa": 3.4, "kinetic_energy_and_motion": "C 92%; stretches Nb–C and Zr–C"}, {"frequency_cm-1": 598, "symmetry": "B2u", "allowed_in": "infrared", "gruneisen_parameter": 1.56, "slope_cm-1_per_GPa": 4.7, "kinetic_energy_and_motion": "C 88%; stretches Nb–C"}, {"frequency_cm-1": 598, "symmetry": "B3g", "allowed_in": "Raman", "gruneisen_parameter": 1.51, "slope_cm-1_per_GPa": 4.5, "kinetic_energy_and_motion": "C 93%; stretches Nb–C"}, {"frequency_cm-1": 606, "symmetry": "B2g", "allowed_in": "Raman", "gruneisen_parameter": 1.17, "slope_cm-1_per_GPa": 3.6, "kinetic_energy_and_motion": "C 99%; stretches Nb–C and Zr–C"}, {"frequency_cm-1": 611, "symmetry": "Ag", "allowed_in": "Raman", "gruneisen_parameter": 0.92, "slope_cm-1_per_GPa": 2.8, "kinetic_energy_and_motion": "C 98%; stretches Zr–C and Nb–C"}], "bulk_modulus_GPa": 199, "percent_change_of_axes_for_1_percent_of_volume": {"a": 0.31, "b": 0.25, "c": 0.44}}, "ground_state": {"method": "r²SCAN", "program": "dft", "energy_above_hull_meV_per_atom": 19, "magnetic_order": "none"}, "notes_on_the_results": {"notes": ["If it's really a metal, free electrons largely hide the infrared lines.", "A separate calculation of its harmonic spectrum, by frozen waves, found no imaginary mode at its own wavevectors."]}, "run_times": {"this_property": ["r²SCAN relaxation in a fixed cell, 6 runs (5 atoms, 1,296 k-points): from 4 s (1 step) to 17 s (2 steps) on 16 vCPUs, summing to 50 s.", "r²SCAN DFPT Γ-point phonons with their ground state, 3 runs (5 atoms, 1,296 k-points): 3.2 to 4.7 min each on 16 vCPUs (AMD EPYC), summing to 11 min.", "Together these used 3.2 vCPU-hours."]}}